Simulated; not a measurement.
{"formula": "Nb2Fe3Al", "space_group": "P6_3/mmc", "property": "magnetic ground state among collinear orders", "method": {"name": "r²SCAN", "program": "dft", "known_error": "On metals of V to Ni other than oxides and halides in our tests, it told rightly whether a magnet has a net moment or is an antiferromagnet in 82 of 96, made strong magnets' net moments 14% too large on average, and gave moments to 13 of 22 that have no magnetic order. Its competing phases and elements may have used any of our builds. Put on one zero, their energies agreed within 0.13 meV per atom in nine of ten, but about one magnetic run in fifty ended in another state."}, "notes": ["The moments are spins alone, and a site's is that within a sphere whose radius is about 0.4 of its atom's shortest bond.", "Plain r²SCAN's moments in the antiferromagnetic metals that we tested were about right where the measured ones are large, but 1 to 2 μB too high where those are about 2 μB or less. Plain r²SCAN also gives moments, small or large, to many metals that have no magnetic order."], "caution": "Some of these results are doubtful; see the notes after them.", "values": {"magnetic_order": "antiferromagnetic", "kind_of_order_is_decided_in_this_method": true, "net_moment_μB_per_formula_unit": 0.0, "site_moments_μB": {"Nb": [0.26, -0.26], "Fe": [2.29, -2.29]}, "list_of_orders": [{"order": "the ground state's order (spins opposed in none of the Fe–Fe pairs at 2.35 Å, none at 2.51 Å and all at 4.29 Å)", "energy_meV_per_magnetic_atom": -29}, {"order": "spins opposed in none of the Fe–Fe pairs at 2.35 Å, none at 2.51 Å and half at 4.29 Å", "energy_meV_per_magnetic_atom": -13.0}, {"order": "parallel spins", "energy_meV_per_magnetic_atom": 0}, {"order": "spins opposed in none of the Fe–Fe pairs at 2.35 Å, 2/3 at 2.51 Å and 2/3 at 4.29 Å", "energy_meV_per_magnetic_atom": 78}]}, "structure": {"cell": {"a": 4.872, "c": 8.106}, "sites": [["Nb", "4f", "1/3", "2/3", 0.0627], ["Fe", "6h", 0.8284, 0.6568, 0.25], ["Al", "2a", 0, 0, 0]], "relaxed_in": "r²SCAN", "starting_structure": "a calculated one, made by putting other elements into a structure from the Materials Project or the Crystallography Open Database and relaxing it with the learned potential PET-OMat"}, "ground_state": {"method": "r²SCAN", "program": "dft", "energy_above_hull_meV_per_atom": 0}, "notes_on_the_results": {"notes": ["By their coarse meshes of k-points, the list's energies can be several meV off.", "Spins are parallel out to 4.22 Å, and opposed in all of the Fe–Fe pairs at 4.30 Å and in none at 4.87 Å. The spins form alternating (001) layers, 4.1 Å apart.", "This is the lowest state found from 20 collinear starts. The list's distances and energies, per Fe, are from rougher runs with fewer k-points, on the structure relaxed from parallel spins. With the two compared states relaxed and with the full k-points, this state lies 31 meV per Fe below parallel spins. The list leaves out further states, from +98 up."]}}